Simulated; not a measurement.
{"formula": "Ba6MgPd", "space_group": "Amm2", "property": "orbital make-up of the electronic states", "method": {"name": "r²SCAN, with Löwdin's projections of the states", "program": "our DFT code", "known_error": "In our tests on 61 crystals, our DFT code and VASP agreed within 0.05 eV on a centre and 1 point on a share nine times in ten, but another choice of orbitals often changes a share by 10 to 60% of itself, and typically moves a centre by 0.1 eV, or by 0.3 for an early metal's d and 0.7 for a metal's p."}, "notes": ["Our DFT code projects the states on free atoms' orbitals, made orthogonal by Löwdin's method, and our own script averages over energy, so counts and shares are approximate.", "The remaining notes are on the crystal's structure and ground state.", "r²SCAN can give a metal moments that are too large, or that the real one lacks, and can choose the wrong order."], "caution": "Some of these results are doubtful; see the notes after them.", "values": {"filled_shells": null, "shares_at_the_fermi_level_percent": null}, "structure": {"cell": {"a": 4.637, "b": 12.385, "c": 14.62}, "sites": [["Ba", "2a", 0, 0, 0], ["Ba", "2b", 0.5, 0, 0.247], ["Ba", "4d", 0, 0.1621, 0.6972], ["Ba", "4e", 0.5, 0.2222, 0.4586], ["Mg", "2a", 0, 0, 0.4757], ["Pd", "2b", 0.5, 0, 0.5693]], "relaxed_in": "r²SCAN", "starting_structure": "a calculated one from the Alexandria database"}, "ground_state": {"method": "r²SCAN", "program": "our DFT code", "energy_above_hull_meV_per_atom": 51, "magnetic_order": "ferromagnetic"}, "notes_on_the_results": {"notes": ["A run for this analysis departs from the ground state's: a moment differs by 0.28 μB. So one of the two isn't converged, or they are in different states. For that reason its figures, which follow, don't count as the crystal's values. Filled states per atom, of the shells that this analysis covers, with their centre, and in brackets their mean energies around the 10% and the 90% mark: Ba 5p, 6.0 electrons at −14.64 eV (−14.88 to −14.39); Pd 4d, 9.7 electrons at −2.88 eV (−3.18 to −2.65). Energies are from the Fermi level, and states are counted down to −12 eV, or −17 for Ba 5p. A shell may have gaps between its marks, and a little weight in a distant band can pull either one far out.", "A run for this analysis departs from the ground state's: a moment differs by 0.28 μB. So one of the two isn't converged, or they are in different states. For that reason its figures, which follow, don't count as the crystal's values. States at the Fermi level, per eV and per atom of each element: Ba 5d 0.587 and Pd 4d 0.086. So the states there are 75% Ba 5d, 2% Pd 4d and 23% in other orbitals. The d shell of Ba is wide enough to take in part of its neighbours' states, so its share can be too high. All the states, of both spins, per eV and atom: 0.584 at the Fermi level. Below it they average 0.894 over 0.3 eV and 0.836 over 1.5 eV, and above it 0.914 and 1.495. Within 1.5 eV of the Fermi level, and averaged over about 0.1 eV, that density is highest (1.98) at +1.00 eV. It is lowest (0.50) at the lower end of that range.", "The remaining notes are on the crystal's structure and ground state.", "The crystal's relaxation moved far from the starting structure."]}, "run_times": {"this_property": ["Our DFT code, r²SCAN single point with density of states, 4 runs (8 atoms, 686-point k-mesh for the density of states, spin-polarised): from 5.8 min (128 k-points) to 13 min (432 k-points) on 16 vCPUs (AMD EPYC), summing to 37 min.", "Of these, the runs added for the analysis of the shells (methods run: r²SCAN) used 4.9 vCPU-hours.", "Of these, the runs added for the analysis of the Fermi level (methods run: r²SCAN) used 5.0 vCPU-hours.", "A calculation may also rest on runs that weren't added for it."]}}